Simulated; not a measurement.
{"step": "CoCp(CO)2* → CoCp(CO)* + CO*", "covered_by": "Cl*, 12 in the cell, or 8.1 a nm²", "abbreviations": {"Cp": "cyclopentadienyl, C5H5"}, "face": "CoSi₂(111)", "about": "Part of a network of reactions for the thermal atomic layer deposition of CoSi2 on itself. The slab was cut from the crystal at rev-vdW-DF2's lattice (a = 5.349 Å), and is 10.7 Å thick, with its lowest 50% of atoms held and Si outermost. In rev-vdW-DF2 it had the lowest surface energy of 18 endings of 9 low-index faces that aren't polar, each in its smallest cell, at chemical potentials midway between those of the film's equilibria with its two neighbouring solids. In rev-vdW-DF2's tests of this slab with Cl, CO and an adatom, a finer k-mesh than the energies' moved an energy of adsorption by up to 0.02 eV (1.6%), a wider cell (where the site was the same) by 0.01 eV (1.2%), and more held layers by 0.09 eV (7.5%), where the percentages are of those energies' mean size.", "method": "Plane-wave PAW DFT in our DFT code. rev-vdW-DF2 made the structures and vibrations, from starts that learned potentials proposed, and r²SCAN+rVV10, optB88-vdW and RPBE are single points on those structures. optB88-vdW is close kin to rev-vdW-DF2, so their agreement shows little. RPBE has no dispersion, so it binds large fragments too weakly, to the slab and to each other. A star marks what is adsorbed. Energies are electronic, with no zero-point energy unless they say so. PET-MAD ran with D3 dispersion. The slab is Co48Si96, with its lowest 72 atoms held, in a cell of 1.49 nm² by 32.5 Å, with a dipole correction. Its k-mesh is 2×2 shifted for structures and 3×3 shifted for energies, which are extrapolated from a Gaussian smearing of 0.2 eV. Each energy had a search for lower electronic states. rev-vdW-DF2's also tested for a magnet, and the other methods have spin only where it found one. In a bond or a structure the slab's atoms are marked (s) and the layer's (l), and z is from the slab's highest atom under the layer alone. Atoms count as bonded within 1.22 times the sum of their covalent radii plus 0.1 Å, and hollows of different stacking aren't told apart. Wavenumbers are with the slab held still, so by the reduced mass the stretch of a bond to one of its atoms is too low, by up to about half where that atom is much the lighter. The layer is held still too, so the stretch of a heavy atom's bond to one of its light atoms can be several times too low. The layer's copies are spectators, and whatever the equation names is added to them. Every structure has that same count, which stay whole on the slab but are arranged anew, and its energy is taken against the layer alone, as its own search arranged it, which needn't be the lowest way. What is added can squeeze the spectators into the rest of a small cell, which can cost more than on a wide face at this coverage. Only a metal atom that is added, bare or in a complex, may bond to spectators, and not if one of its ligands is their like. Any other bond to one counts as another species, and so as another step. Whether such a layer would form, or last at a process's temperature, isn't tested here. Each reactant and product is at its lowest found, in a cell of its own with the whole layer. But CoCp(CO)2* was sought by landing the free molecule, so a lower form may lie behind a barrier. A path may pass through such a form, and the values still count from the given one.", "the_layer_alone_in_rev-vdW-DF2": {"copies_by_their_bonds": {"Cl to 1 Si": 12}, "it_rebuilds_the_face": "It moves atoms of the slab by up to about 0.9 Å."}, "search": "The learned potential PET-MAD began 18 scans and 40 guesses with the bonds half made, tried tops in 64 further arrangements of the spectators, and refined the lowest. DFT tried 3 of its lowest paths, and a lower one may exist. Moves between sites, of the spectators too, are taken to be faster than the step.", "known_errors": ["Against 15 barriers of small molecules on Ru, Rh, Ir and NiAl, derived from measurements (three are those of functionals that match molecular beams, one of them RPBE), the mean absolute error was 0.41 eV (46% of the mean size) in rev-vdW-DF2, 0.50 (55%) in r²SCAN+rVV10, 0.35 (39%) in optB88-vdW and 0.16 (18%) in RPBE. On average rev-vdW-DF2 put the 7 from the gas 0.56 eV (77%) too low, the 5 splittings on the surface 0.29 eV (31%) too low and the 3 recombinations 0.28 eV (22%) too high. In rev-vdW-DF2, 29 differences between them of over 0.2 eV (0.87 on average) were 58% off, and 86% had the right sign. So rev-vdW-DF2 missed our pass mark (0.2 eV and 25%, with differences under 50% off and 85% right in sign). RPBE met it. Trends between faces are barely tested. No measured case had a halogen, a precursor or a large ligand, or was on Mo or a silicide.", "In all 26 whole reactions that were checked against tabulated enthalpies (of metal halides, carbonyls and RuO₄), all four methods put the way from the gaseous precursor to the film too far uphill, by a mean 1.6 to 1.9 eV a molecule (47% to 57% of the mean size). Their spread doesn't show this error, and how it's shared among the steps is unknown.", "That check is of clean faces. Among spectators only two values were checked, water's binding among O on Ru and CO's barrier to burning among O on Rh (with 0.44 of a layer, against the measured 0.5), and the mean absolute error was 0.18 eV (20% of the mean size) in rev-vdW-DF2, 0.33 (37%) in r²SCAN+rVV10, 0.18 (21%) in optB88-vdW and 0.27 (30%) in RPBE. These are too few for a pass.", "A lower arrangement may exist. A fragment that is no step's reactant has seldom had such a start.", "Of 161 random states and tops on covered faces, a search twice as long from another seed found one lower by over 0.1 eV for 29 (18%), by 1.12 eV at most, and only a higher one for 25. It found one for 1 of the 2 that had none.", "In 14 random cases with no spin in the narrower cells, VASP's r²SCAN+rVV10 gave the saddles' heights over their two ends within 0.008 eV of this program's on average (1.0% of their mean size), and 0.04 eV at worst."], "outcome": "The top is a saddle that was converged on DFT's forces, with a negative curvature along its mode. DFT relaxations from its two sides gave the structures before and after it. Those could stop at 0.05 eV/Å, so either may be a shelf and no true minimum.", "top_above_the_reactants_eV": {"covered": {"rev-vdW-DF2": 1.53, "r²SCAN+rVV10": 1.21, "optB88-vdW": 1.44, "RPBE": 1.76, "range": "0.55 eV, 37% of their mean size (0.32 eV without RPBE)"}, "clean": {"rev-vdW-DF2": 0.85, "r²SCAN+rVV10": 0.96, "optB88-vdW": 0.88, "RPBE": 1.04}}, "top_above_the_free_molecule_eV": {"covered": {"rev-vdW-DF2": 1.06, "r²SCAN+rVV10": 0.67, "optB88-vdW": 0.81, "RPBE": 1.87, "range": "1.20 eV, 109% of their mean size (0.39 eV without RPBE)", "signs": "agree"}, "clean": {"rev-vdW-DF2": -0.48, "r²SCAN+rVV10": -0.66, "optB88-vdW": -0.44, "RPBE": 1.09}}, "rise_of_the_top_from_the_clean_face_eV": {"rev-vdW-DF2": 1.54, "r²SCAN+rVV10": 1.34, "optB88-vdW": 1.25, "RPBE": 0.77, "range": "0.77 eV, 63% of their mean size (0.29 eV without RPBE)", "signs": "agree"}, "rates": {"about": "By transition-state theory, at kT/h over the highest in free energy of the top and the two sides, with no tunnelling, diffusion or count of equivalent paths. Where two fragments meet, a constant is per site, and is to be multiplied by both coverages. The adsorbate's atoms vibrate harmonically on a rigid slab, with imaginary modes and those under 50 cm⁻¹ raised to that, which understates the entropy of what is loosely bound. They leave out the layer's own vibrations and the entropy of its arrangements. The products apart have no energy here, so no rise to them is counted.", "°C": [200, 300, 400], "forward": {"rev-vdW-DF2_zero_point_change_to_the_top_eV": -0.06, "rev-vdW-DF2_prefactor_over_the_top_at_300_°C_per_s": "7.9e+12", "log10_rate_constant_per_s": {"rev-vdW-DF2": [-2.8, 0.0, 2.0], "r²SCAN+rVV10": [0.5, 2.8, 4.3], "optB88-vdW": [-1.9, 0.8, 2.6], "RPBE": [-5.3, -2.0, 0.2], "range": [5.8, 4.8, 4.1], "range_without_RPBE": [3.3, 2.8, 2.3]}}, "from_the_gas": {"about": "Of an ideal gas that is trapped at every collision, and then either leaves or takes this step, on 15 sites a nm². It assumes a free way to where the path begins, which may be a ready hole in the layer, so the real chance may be orders of magnitude lower.", "collisions_per_site_and_s_at_10_Pa": [6000.0, 5500.0, 5000.0], "log10_chance_per_collision_if_the_way_in_is_free": {"rev-vdW-DF2": [-15.1, -13.0, -11.5], "r²SCAN+rVV10": [-11.0, -9.6, -8.6], "optB88-vdW": [-12.4, -10.8, -9.6], "RPBE": [-23.8, -20.1, -17.5], "range": [12.8, 10.5, 8.9], "range_without_RPBE": [4.1, 3.4, 2.9]}}}, "in_rev-vdW-DF2": {"apart": {"CoCp(CO)2*": "it lies clear of the slab"}, "along_the_path": {"before": {"eV_against_the_top_on_the_structures_mesh": -1.57, "parting_Co1–C14_Å": 1.74, "bonded": "it lies clear of the slab"}, "top": {"eV_against_the_top_on_the_structures_mesh": 0.0, "parting_Co1–C14_Å": 2.85, "bonded": "it lies clear of the slab; Co to a spectator's Cl"}, "after": {"eV_against_the_top_on_the_structures_mesh": -0.11, "parting_Co1–C14_Å": 4.16, "bonded": "it lies clear of the slab; Co to a spectator's Cl"}}, "at_the_top": {"bonds_to_the_slab_Å": "none, and the nearest contact is 4.32 Å", "own_bonds_Å": {"Co1–C2": 2.12, "Co1–C4": 2.1, "C2–C4": 1.42, "Co1–C6": 2.13, "C4–C6": 1.44, "Co1–C8": 2.09, "C6–C8": 1.41, "Co1–C10": 2.05, "C2–C10": 1.42, "C8–C10": 1.46, "Co1–C12": 1.76, "C12–O13": 1.15, "C14–O15": 1.14}, "bader_charge_e": 0.62, "bader_charges_e": {"Co1": 0.78, "C2": -0.07, "C4": -0.11, "C6": -0.07, "C8": -0.09, "C10": -0.1, "C12": 0.95, "O13": -1.09, "C14": 1.1, "O15": -1.13}, "work_function_eV": {"the_layer_alone": 5.96, "with_it": 4.65}, "moment_of_the_cell_μB": 0.94, "wavenumbers_cm-1": "101i 33 37 43 48 74 82 99 105 107 113 148 198 306 329 374 430 502 523 548 571 803 808 811 821 872 909 917 979 1014 1046 1054 1114 1250 1328 1345 1398 1435 2007 2084 3134 3138 3150 3161 3166", "to_the_nearest_spectators_Å": ["Co1–Cl(l) 2.27", "H7–Cl(l) 2.66", "H7–Cl(l) 2.70"], "structure_Å": "Co1 0.00 0.00 4.31; C2 0.99 -0.95 5.93; H3 1.94 -0.62 6.33; C4 0.80 -1.87 4.85; H5 1.59 -2.36 4.29; C6 -0.61 -2.02 4.62; H7 -1.06 -2.63 3.84; C8 -1.29 -1.15 5.49; H9 -2.37 -0.99 5.53; C10 -0.30 -0.46 6.29; H11 -0.50 0.29 7.06; C12 -0.84 1.54 4.46; O13 -1.40 2.50 4.75; C14 2.17 1.81 4.74; O15 2.17 2.86 5.17; Cl(l) 0.78 -0.08 2.18; Cl(l) -2.91 -1.96 2.06; Cl(l) 0.46 -3.98 2.05"}}, "notes": ["CoCp(CO)2* is bound differently on the clean face (Co to 1 Co and 1 Si; C to 1 Co), so the two faces' values are of unlike states.", "The two faces' tops are bound in unlike ways, so their difference includes a change of path.", "In RPBE the reactant lies above the free molecule at this structure, so barriers and rates from that state mean little there."], "doubts": ["Some of these results are doubtful; see the notes after them."], "notes_on_the_results": {"doubts": ["CoCp(CO)2*, with the layer, moves an atom of the slab by about 0.95 Å, so it doesn't simply lie on the face as that was cut.", "The top, with the layer, moves an atom of the slab by about 0.96 Å, so it doesn't simply lie on the face as that was cut."]}, "run_times": ["a search for a fragment's layers with the learned potential PET-MAD (168 atoms): 7,749 s on 16 vCPUs (AMD EPYC).", "anneals by molecular dynamics, and relaxations with a learned potential, and not DFT (156 atoms): 83 s on one shared H100.", "relaxations with a learned potential, and not DFT (156 atoms): 1 s on one shared H100.", "rev-vdW-DF2 relaxation of a slab in our DFT code, 4 runs (156 atoms): 94 to 248 s each on 16 vCPUs (AMD EPYC, Intel Xeon).", "rev-vdW-DF2 single point on a slab in our DFT code, with a search for lower electronic states, 3 runs (156 atoms): 71 to 871 s each on 16 vCPUs (AMD EPYC, Intel Xeon).", "a search for a fragment's poses with the learned potential PET-MAD (159 atoms): 2,742 s on 16 vCPUs (AMD EPYC).", "a search for a step's saddles with the learned potential PET-MAD, 2 runs (159 to 171 atoms): 4,398 to 5,248 s each on 16 vCPUs (AMD EPYC, Intel Xeon).", "a search for a fragment's poses among spectators with the learned potential PET-MAD (171 atoms): 1,617 s on 16 vCPUs (Intel Xeon).", "rev-vdW-DF2 search for a saddle and its ends in our DFT code, with the learned potential PET-MAD choosing the steps (171 atoms): 5,719 s on 16 vCPUs (AMD EPYC).", "r²SCAN+rVV10 single point on a slab in our DFT code, with a search for lower electronic states (156 atoms): 331 s on 16 vCPUs (AMD EPYC).", "optB88-vdW single point on a slab in our DFT code, with a search for lower electronic states (156 atoms): 120 s on 16 vCPUs (AMD EPYC).", "RPBE single point on a slab in our DFT code, with a search for lower electronic states (156 atoms): 96 s on 16 vCPUs (AMD EPYC).", "rev-vdW-DF2 single point on a slab in our DFT code, with a search for lower electronic states (171 atoms): 626 s on 32 vCPUs (Intel Xeon).", "r²SCAN+rVV10 single point on a slab in our DFT code, with a search for lower electronic states (171 atoms): 456 s on 32 vCPUs (AMD EPYC).", "optB88-vdW single point on a slab in our DFT code, with a search for lower electronic states (171 atoms): 945 s on 32 vCPUs (Intel Xeon).", "RPBE single point on a slab in our DFT code, with a search for lower electronic states (171 atoms): 289 s on 32 vCPUs (AMD EPYC).", "rev-vdW-DF2 force constants of an adsorbate by finite differences in our DFT code, 3 runs (171 atoms): 2,558 to 3,246 s each on 16 vCPUs (Intel Xeon)."]}